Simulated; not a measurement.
{"formula": "ZnZr8N4", "space_group": "I4/m", "property": "Bader charges", "method": {"name": "r²SCAN, with Bader's analysis of the density", "program": "our DFT code", "known_error": "In our tests on over 100 crystals, our DFT code's and VASP's mean charges of an element differed by 0.01 e in the median, and by about 0.3 e at most, in perchlorates, where our DFT code's match a calculation with all the electrons."}, "notes": ["Sites are numbered by element in the order of the structure's list, and are given only where an element's atoms differ by 0.05 e or more.", "A Bader charge is not an oxidation state: in a salt it's usually smaller, and in an alloy it also counts how the atoms share the space.", "Our own script averages the atoms' charges, and gives any maximum of the density on a bond between two like atoms of a non-metal or metalloid to those atoms.", "Electrons between the atoms, as in an electride, count as an atom's unless the density has a maximum there."], "structure": {"cell": {"a": 11.313, "c": 3.293}, "sites": [["Zn", "2a", 0, 0, 0], ["Zr", "8h", 0.0413, 0.3397, 0], ["Zr", "8h", 0.3177, 0.355, 0], ["N", "8h", 0.1545, 0.6833, 0]], "relaxed_in": "r²SCAN", "starting_structure": "a calculated one from the Alexandria database"}, "values": {"mean_charges_e": {"Zn": -1.14, "Zr": 1.12, "N": -1.95}, "charges_of_unlike_sites_e": {"Zr1": 0.88, "Zr2": 1.35}, "mean_basin_volumes_Å3": {"Zn": 25.1, "Zr": 17.1, "N": 12.1}}, "ground_state": {"method": "r²SCAN", "program": "our DFT code", "energy_above_hull_meV_per_atom": 75, "magnetic_order": "none"}, "run_times": {"this_property": ["Our DFT code, r²SCAN single point with Bader charges (13 atoms, 625 k-points): 17 s on 16 vCPUs (AMD EPYC)."]}}